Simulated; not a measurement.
{"formula": "LaCo2Ga2", "space_group": "Fmmm", "property": "magnetic ground state among collinear orders", "method": {"name": "r²SCAN", "program": "dft", "known_error": "On metals of V to Ni other than oxides and halides in our tests, it told rightly whether a magnet has a net moment or is an antiferromagnet in 82 of 96, made strong magnets' net moments 14% too large on average, and gave moments to 13 of 22 that have no magnetic order. Its competing phases and elements may have used any of our builds. Put on one zero, their energies agreed within 0.13 meV per atom in nine of ten, but about one magnetic run in fifty ended in another state."}, "notes": ["The moments are spins alone, and a site's is that within a sphere whose radius is about 0.4 of its atom's shortest bond.", "r²SCAN puts the magnetic metals Cr, Fe and Co too low in energy beside many of their compounds, so one that has been made can seem unstable, most of all where that element is among its competing phases.", "Plain r²SCAN's moments in the antiferromagnetic metals that we tested were about right where the measured ones are large, but 1 to 2 μB too high where those are about 2 μB or less. Plain r²SCAN also gives moments, small or large, to many metals that have no magnetic order."], "caution": "Some of these results are doubtful; see the notes after them.", "structure": {"cell": {"a": 5.622, "b": 6.452, "c": 9.643}, "sites": [["La", "4a", 0, 0, 0], ["Co", "8i", 0, 0, 0.3835], ["Ga", "8f", 0.25, 0.25, 0.25]], "relaxed_in": "r²SCAN", "starting_structure": "a calculated one from the Alexandria database"}, "values": {"magnetic_order": "antiferromagnetic", "kind_of_order_is_decided_in_this_method": true, "net_moment_μB_per_formula_unit": 0.0, "site_moments_μB": {"Co": [1.41, -1.41]}, "list_of_orders": [{"order": "the ground state's order (spins opposed in none of the Co–Co pairs at 2.26 Å, half at 3.69 Å and all at 4.16 Å)", "energy_meV_per_magnetic_atom": -47}, {"order": "spins opposed in none of the Co–Co pairs at 2.26 Å, all at 3.69 Å and all at 4.16 Å", "energy_meV_per_magnetic_atom": -37}, {"order": "spins opposed in none of the Co–Co pairs at 2.26 Å, none at 3.69 Å and all at 4.16 Å", "energy_meV_per_magnetic_atom": -31}, {"order": "spins opposed in none of the Co–Co pairs at 2.26 Å, half at 3.69 Å and half at 4.16 Å", "energy_meV_per_magnetic_atom": -29}, {"order": "parallel spins (1.1 μB on Co)", "energy_meV_per_magnetic_atom": 0}, {"order": "spins opposed in all of the Co–Co pairs at 2.26 Å, half at 3.69 Å and half at 4.16 Å (0.6 μB on Co)", "energy_meV_per_magnetic_atom": 142}]}, "ground_state": {"method": "r²SCAN", "program": "dft", "energy_above_hull_meV_per_atom": 195}, "notes_on_the_results": {"notes": ["By their coarse meshes of k-points, the list's energies can be several meV off.", "Another structure of this formula, one from Alexandria in space group I4/mmm, lies 50 meV per atom below the crystal.", "Spins are parallel out to 2.25 Å, and opposed in half of the Co–Co pairs at 3.81 Å and in all at 4.13 Å. The spins form (120) layers 1.4 Å apart, two up and two down.", "This is the lowest state found from 13 collinear starts. The list's distances and energies, per Co, are from rougher runs with fewer k-points, on the structure relaxed from parallel spins. With the two compared states relaxed and with the full k-points, this state lies 62 meV per Co below parallel spins. The list leaves out further states, from +2.3 up.", "In its magnetic order, a distortion shifts atoms by up to 0.04 Å, which is averaged out in the structure that is given."]}}